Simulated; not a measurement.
{"formula": "Mn2O3(OH)", "space_group": "Pmc2_1", "property": "magnetic ordering temperature, exchange couplings and magnons", "method": {"name": "r²SCAN+U (U = 1.7 eV on Mn) fit to collinear orders' energies, with a classical Monte Carlo", "program": "The DFT code and UppASD 6.0.2", "known_error": "On oxides and fluorides with a U it was mostly too low, and came within a quarter of the measured ordering temperature for 7 of 9 in our first test but only 1 of 11 in a second, where it gave 0.1 to 2 times the measured one, and it was far too high for a ferromagnetic iodide."}, "notes": ["These values belong to the calculated collinear order, which may well not be the real one, and another order would have others.", "The couplings are from the energies of collinear orders, with the relaxed crystal held. 42 runs were made, in cells of up to 42 atoms. The k-meshes have 80 to 240 points.", "The model leaves out anisotropy, which can hold a collinear order against a small gain.", "The Curie–Weiss temperature is much rougher than an ordering temperature, and can have the wrong sign where couplings compete.", "A coupling's neighbours are the number of such pairs that an atom of its first site has, on average.", "With a U the couplings and magnons may still be too strong. Classical spins order too low, which can hide that in the temperature.", "An element's sites are numbered as they come in the structure.", "The remaining notes are on the crystal's structure and ground state.", "In our tests on oxides, the gap in r²SCAN with a U missed measured ones by 0.5 eV on average, and was about as often too wide as too narrow.", "r²SCAN+U can choose the wrong magnetic order, or give one to a crystal that really has none."], "caution": "Some of these results are doubtful; see the notes after them.", "values": {"neel_temperature_K": null, "mean_field_temperature_K": null, "curie_weiss_temperature_K": -36, "model_keeps_the_order": false, "magnon_bandwidth_meV": null, "mean_spins_with_what_they_induce_μB": {"Mn1": 4.0, "Mn2": 3.0}, "chief_couplings": [{"pair": "Mn1–Mn1", "distance_Å": 2.87, "neighbours": 2, "spins": "parallel", "J_meV": -14.3}, {"pair": "Mn1–Mn1", "distance_Å": 4.47, "neighbours": 2, "spins": "parallel", "J_meV": -0.32}, {"pair": "Mn1–Mn1", "distance_Å": 5.31, "neighbours": 4, "spins": "parallel", "J_meV": 0.12}, {"pair": "Mn1–Mn1", "distance_Å": 5.5, "neighbours": 2, "spins": "opposed", "J_meV": -0.9}, {"pair": "Mn1–Mn1", "distance_Å": 5.6, "neighbours": 2, "spins": "opposed", "J_meV": 0.26}, {"pair": "Mn1–Mn1", "distance_Å": 5.74, "neighbours": 2, "spins": "parallel", "J_meV": -0.6}, {"pair": "Mn1–Mn1", "distance_Å": 6.29, "neighbours": 4, "spins": "opposed", "J_meV": 0.7}, {"pair": "Mn2–Mn2", "distance_Å": 2.87, "neighbours": 2, "spins": "parallel", "J_meV": 11.1}, {"pair": "Mn2–Mn2", "distance_Å": 4.47, "neighbours": 2, "spins": "parallel", "J_meV": 0.3}, {"pair": "Mn2–Mn2", "distance_Å": 5.31, "neighbours": 4, "spins": "parallel", "J_meV": 0.37}, {"pair": "Mn2–Mn2", "distance_Å": 5.44, "neighbours": 2, "spins": "opposed", "J_meV": 0.21}, {"pair": "Mn2–Mn2", "distance_Å": 5.74, "neighbours": 2, "spins": "parallel", "J_meV": -0.5}, {"pair": "Mn2–Mn2", "distance_Å": 6.15, "neighbours": 4, "spins": "opposed", "J_meV": -0.1}, {"pair": "Mn1–Mn2", "distance_Å": 3.11, "neighbours": 2, "spins": "parallel", "J_meV": 12.1}, {"pair": "Mn1–Mn2", "distance_Å": 3.4, "neighbours": 2, "spins": "opposed", "J_meV": -9.1}, {"pair": "Mn1–Mn2", "distance_Å": 3.66, "neighbours": 2, "spins": "opposed", "J_meV": -3.0}, {"pair": "Mn1–Mn2", "distance_Å": 5.11, "neighbours": 2, "spins": "parallel", "J_meV": 0.5}, {"pair": "Mn1–Mn2", "distance_Å": 5.3, "neighbours": 2, "spins": "opposed", "J_meV": -0.36}, {"pair": "Mn1–Mn2", "distance_Å": 5.47, "neighbours": 2, "spins": "opposed", "J_meV": 0.29}, {"pair": "Mn1–Mn2", "distance_Å": 5.51, "neighbours": 2, "spins": "parallel", "J_meV": -0.42}, {"pair": "Mn1–Mn2", "distance_Å": 6.74, "neighbours": 2, "spins": "parallel", "J_meV": 0.08}]}, "structure": {"cell": {"a": 2.87, "b": 4.472, "c": 10.158}, "sites": [["Mn", "2a", 0, 0.2365, 0], ["Mn", "2b", 0.5, 0.2178, 0.2713], ["O", "2a", 0, 0.0245, 0.697], ["O", "2a", 0, 0.4534, 0.3276], ["O", "2b", 0.5, 0.0219, 0.9205], ["O", "2b", 0.5, 0.4085, 0.1018], ["H", "2a", 0, 0.2357, 0.7276]], "relaxed_in": "r²SCAN+U (U = 1.7 eV on Mn)", "starting_structure": "a calculated one from the Alexandria database"}, "ground_state": {"method": "r²SCAN+U", "program": "dft", "energy_above_hull_meV_per_atom": 6, "magnetic_order": "antiferromagnetic"}, "notes_on_the_results": {"notes": ["They are fitted to E = −Σ J e·e over pairs of unit vectors, so a positive J favours parallel spins. There are 30 couplings, out to 7.4 Å, which take in those of longer bonds. Of the couplings, 9 are too small to tell from none, and taken as none. The fit misses the energies by 0.08 meV per spin, where those energies span 49 meV per spin.", "All of one atom's couplings add up to: Mn1 +17.3, Mn2 +72.0 meV. In such a sum each counts as positive where it favours this order. In the model, parallel spins lie 23 meV per spin above this order, with the structure held.", "Cooled in UppASD, the model ends in a spiral or canted state, 0.71 meV per spin below this order. That gain is 3.1% of the cooled state's energy. In that state the Mn1–Mn1 pairs at 2.87 Å that are parallel in this order have a mean cosine of +0.24, and the Mn1–Mn2 pairs at 3.11 Å that are parallel in this order have a mean cosine of +0.79.", "In a classical Monte Carlo (UppASD) the cooled state orders at 116 K, against 200 K in mean field. Since that state isn't the collinear order that was calculated, neither of its temperatures is given as a value.", "With the same couplings, quantum spins that all had one S would have mean-field and Curie–Weiss temperatures (S + 1)/S times as large as these classical ones. But the model's moments differ in size, and if the real spins do too, no such factor holds."]}, "run_times": {"this_property": ["r²SCAN+U single point, 42 runs (spin-polarised): from 13 s (14 atoms, 240 k-points) to 3.3 min (42 atoms, 80 k-points) on 16 vCPUs (Intel Xeon), summing to 49 min.", "UppASD, classical Heisenberg Monte Carlo temperature scan with the model's ground state (4 spins and 66 couplings per cell, supercells of some thousands of spins): 30 s on 16 vCPUs (AMD EPYC).", "Together these used 13 vCPU-hours."]}}